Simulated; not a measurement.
{"formula": "Ag8Ga2Al", "space_group": "C2/m", "property": "optical response and colour of a metal", "method": {"name": "r²SCAN", "program": "dft", "known_error": "In our tests on 21 metals, its reflectance near 633 nm missed the measured one by 4 percentage points in the median, but by 19 to 28 in copper, TiN and AuAl₂, and in an earlier test by 38 in VN."}, "notes": ["The spectrum is that of independent particles, without local fields or spin–orbit coupling. The free electrons' damping isn't calculated, but taken as 0.1 eV. The transitions between bands are smeared by 0.1 eV, and their lifetimes, which would smooth peaks and dips, are left out.", "A reflectance is a flat surface's at normal incidence, and the colour is that of its mirror reflection in daylight. They and ε are means over polarisations. The film is free-standing and has that mean ε, and the sunlight is AM1.5G. The sphere is far smaller than the wavelength, and a value for a range is a mean over photon energy.", "r²SCAN puts the filled d bands of Ag too high, so any transitions from them begin too low, in a true metal by some tenths of an eV.", "The lowest plasmon is taken as the first energy at which ε₁ rises through zero with an ε₂ under 2, or under 5 if that zero is sharp. The strongest peak of energy loss can lie far higher. Over 8 eV ε₁ often grazes zero, so the plasmon can be many eV wide, and another zero could have counted. Its energy hasn't been tested against measurement."], "structure": {"cell": {"a": 14.653, "b": 4.117, "c": 6.343, "beta": 105}, "sites": [["Ag", "4i", 0.0918, 0, 0.4514], ["Ag", "4i", 0.1799, 0, 0.9188], ["Ag", "4i", 0.3603, 0, 0.8045], ["Ag", "4i", 0.454, 0, 0.2635], ["Ga", "4i", 0.2771, 0, 0.3576], ["Al", "2a", 0, 0, 0]], "relaxed_in": "r²SCAN", "starting_structure": "a calculated one from the Alexandria database"}, "values": {"unscreened_plasma_energy_of_free_electrons_eV": 7.16, "least_unscreened_plasma_energy_over_polarisations_eV": 6.83, "polarisation_of_plasmon_and_onset": "none, as they are those of the mean ε", "lowest_plasmon_eV": 9.12, "interband_onset_eV": null, "reflectance_percent": {"450 nm": 68, "550 nm": 74, "633 nm": 76, "650 nm": 77}, "permittivity_at_633_nm": {"ε1": -17, "ε2": 13}, "interband_ε2": {"0.5 eV": 87, "0.75 eV": 50, "1 eV": 32, "1.25 eV": 21, "1.5 eV": 16, "2 eV": 12, "3 eV": 7.5, "5 eV": 3.7}, "plasmonic_quality_−ε1/ε2_at_633_nm": 1.3, "colour_CIELAB": {"L*": 89, "a*": 0, "b*": 5, "C*": 5}, "sunlight_absorbed_by_an_opaque_piece_percent": 21, "daylight_through_a_10_nm_film_percent": 29, "width_of_hyperbolic_range_eV": 0.0, "absorption_of_a_small_sphere_in_water_um2_per_um3": {"400 to 700 nm": 18, "700 to 1350 nm": 2.3}, "mean_interband_ε2_from_800_to_2500_nm": 37}, "ground_state": {"method": "r²SCAN", "program": "dft", "energy_above_hull_meV_per_atom": 34, "magnetic_order": "none"}, "notes_on_the_results": {"notes": ["The free electrons' plasma energy is 7.16 eV (7.6 at 45° from a, 7.0 along b and 6.8 at 30° from c). With the transitions between bands, the lowest plasmon lies at 9.12 eV, where the mean ε₁ rises through zero and ε₂, with the free electrons' part, is 2.0.", "The mean ε₂ of the transitions between bands is already over 1 at 0.3 eV, the lowest energy that is looked at, so no onset is given. A clear window, in which it stays under 1 just above the plasmon, is looked for only where the plasmon lies under 5 eV.", "At 633 nm, depending on the polarisation, the reflectance runs from 75 to 78%, a contrast of 2 points by the unrounded values.", "The absorption of a small sphere of it in water has no strong, clear peak between 0.5 and 5 eV, but rises to 116 μm² per μm³ by 5 eV. The sphere's plasmon needs ε₁ near −3.5 and a small ε₂."]}, "run_times": {"this_property": ["r²SCAN single point with independent-particle optics (11 atoms, 360 k-points, 180-point k-mesh for the optics, 148 bands, k·p interpolation between the k-points): 41 s on 16 vCPUs (AMD EPYC)."]}}